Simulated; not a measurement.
{"formula": "Lu2Fe2O7", "space_group": "Fd-3m", "property": "orbital make-up of the electronic states", "method": {"name": "r²SCAN+U (U = 2.5 eV on Fe), with Löwdin's projections of the states", "program": "our DFT code", "known_error": "In our tests on eleven compounds of Cr to Ni, VASP's U, which acts on other orbitals than our DFT code's, gave the d states 1 to 9 points more of the valence edge, in one made the lowest empty state another band's, and moved the d states' centre up by up to 0.4 eV and the anion's p down by up to 0.6 in the five where those were compared, while another choice of orbitals often changes a share by 10 to 60% of itself."}, "notes": ["Our DFT code projects the states on free atoms' orbitals, made orthogonal by Löwdin's method, and our own script averages over energy, so counts and shares are approximate.", "A shell's centre is the mean energy of the middle 80% of its filled states, over all its element's atoms, and its marks are the means around their 10% and 90% points. Its count includes its share of the bonds, so a formally empty shell has one too.", "What a shell has below the lowest energy that is counted, as in the 2s bands of N, O and F, is left out, so its count can be short.", "Energies are from the Fermi level, and states are counted down to −12 eV. A shell may have gaps between its marks, so its centre is a mean and needn't be a level. Weight in a distant band can pull a mark far out, and the centre too.", "The U lowers the filled states of the shell that it acts on and raises the empty ones, so these figures depend on its size.", "Densities of states are of both spins, and are converged to about 5%, except beside narrow peaks and in dips. Those at the Fermi level are averaged over about 0.1 eV, so beside a steep edge they take in its tail.", "The rest of the states lies in shells that aren't named, such as most elements' outer s, or in no orbital, as between the atoms. Most metals' empty p shells aren't projected on, so their neighbours' counts and shares take in part of that weight.", "The d shell of Lu is wide enough to take in part of the neighbours' states, so its weight in the filled states and at the Fermi level can be too high.", "r²SCAN puts Lu's filled 4f levels too high, so their centre is too shallow.", "These states are calculated without spin–orbit coupling, which would split Lu 4f.", "The remaining notes are on the crystal's structure and ground state.", "r²SCAN+U can choose the wrong magnetic order, or give one to a crystal that really has none."], "caution": "The crystal's structure or ground state is in some doubt; see the notes after the results.", "values": {"filled_shells": {"Lu 5d": {"electrons_per_atom": 1.1, "centre_eV": -3.69, "lower_mark_eV": -5.6, "upper_mark_eV": -1.6}, "Lu 4f": {"electrons_per_atom": 14.0, "centre_eV": -2.6, "lower_mark_eV": -3.1, "upper_mark_eV": -2.1}, "Fe 3d": {"electrons_per_atom": 5.6, "centre_eV": -6.25, "lower_mark_eV": -7.7, "upper_mark_eV": -2.6}, "O 2p": {"electrons_per_atom": 5.0, "centre_eV": -3.17, "lower_mark_eV": -5.7, "upper_mark_eV": -1.2}}, "states_at_the_fermi_level_per_eV_per_atom": 0.18, "mean_states_per_eV_per_atom_in_ranges_from_the_fermi_level": {"−1.5 to 0 eV": 0.38, "−0.3 to 0 eV": 0.21, "0 to 0.3 eV": 0.11, "0 to 1.5 eV": 0.12}, "shares_at_the_fermi_level_percent": {"O 2p": 74, "Fe 3d": 19, "Lu 5d": 1, "Lu 4f": 1, "the rest": 4}, "states_at_the_fermi_level_per_eV_per_atom_of_its_element": {"Lu 5d": 0.015, "Lu 4f": 0.01, "Fe 3d": 0.2, "O 2p": 0.21}}, "structure": {"origin_choice": 2, "cell": {"a": 9.914}, "sites": [["Lu", "16c", 0, 0, 0], ["Fe", "16d", 0.5, 0.5, 0.5], ["O", "8a", 0.125, 0.125, 0.125], ["O", "48f", 0.4167, 0.125, 0.125]], "relaxed_in": "r²SCAN+U (U = 2.5 eV on Fe)", "starting_structure": "a guess, made by putting other elements into another crystal's structure, and relaxing or resizing it with learned potentials"}, "ground_state": {"method": "r²SCAN+U", "program": "our DFT code", "energy_above_hull_meV_per_atom": 30, "magnetic_order": "ferromagnetic"}, "notes_on_the_results": {"notes": ["Within 1.5 eV of the Fermi level the density of states, per eV and atom and averaged over about 0.1 eV, is highest (1.20) at the lower end of that range. Within 1.5 eV of the Fermi level it is lowest (0.065) at +0.25 eV.", "The remaining notes are on the crystal's structure and ground state.", "The Fe ions lie on a symmetry axis and, by a rough count from the net moment, may have their d level partly filled, and no run started from a Jahn–Teller distortion that alternates from ion to ion. So r²SCAN+U could have missed a gap that needs such a distortion, or an order of the orbitals or charges.", "The electrons with a U may settle in several states, and this is the lowest that a search found in this cell.", "The crystal comes out as a metal with its U, which suits insulators: a U favours moments, and an order of charges or orbitals that would open a gap can be missed."]}, "run_times": {"this_property": ["Our DFT code, r²SCAN+U single point with density of states (22 atoms, 6×6×6 k-mesh, 12×12×12 k-mesh for the density of states, spin-polarised): 83 s on 16 vCPUs (Intel Xeon)."]}}